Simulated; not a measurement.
{"formula": "Cs4SrCd3F12", "space_group": "Im-3m", "property": "effective masses", "method": {"name": "r²SCAN without spin–orbit coupling or phonons, as the bare bands' conductivity masses, averaged over each edge's carriers at 300 K", "program": "The DFT code and BoltzTraP2 26.3.1", "known_error": "In our tests against HSE06 with spin–orbit coupling, r²SCAN's mean masses were 8% off for the electrons of 12 semiconductors and 13% off for the holes of nine, which were mostly too light."}, "notes": ["The distance to the next band is the least at one k-point, among the states within 0.1 eV of the edge.", "The calculated cell is nearly 4 copies of a smaller one. That folds the bands, so the next band can be the same one, brought from another wavevector.", "The remaining notes are on the crystal's structure and ground state.", "The gap of a halide in r²SCAN is typically 25 to 35% too narrow, by our tests."], "structure": {"cell": {"a": 9.093}, "sites": [["Cs", "8c", 0.25, 0.25, 0.25], ["Sr", "2a", 0, 0, 0], ["Cd", "6b", 0, 0.5, 0.5], ["F", "12d", 0.25, 0, 0.5], ["F", "12e", 0.2596, 0, 0]], "relaxed_in": "r²SCAN", "starting_structure": "a calculated one from the Alexandria database"}, "values": {"electron_mass_mₑ": 0.51, "electron_density_of_states_mass_mₑ": 0.5, "effective_density_of_conduction_states_at_300_K_per_cm3": 8.9e+18, "distance_to_the_next_conduction_band_eV": 2.09, "hole_mass_mₑ": 1.3, "hole_density_of_states_mass_mₑ": 1.2, "effective_density_of_valence_states_at_300_K_per_cm3": 3.3e+19, "distance_to_the_next_valence_band_eV": 0.38}, "ground_state": {"method": "r²SCAN", "program": "dft", "energy_above_hull_meV_per_atom": 11, "magnetic_order": "none"}, "run_times": {"this_property": ["r²SCAN single point with band energies, 2 runs (20 atoms, 3×3×3 k-mesh): 18 s (bands at 22 k-points) and 19 s (bands at 16 k-points) on 4 vCPUs (Intel Xeon).", "r²SCAN single point with band energies, 3 runs (20 atoms, 3×3×3 k-mesh): from 22 s (bands at 72 k-points) to 31 s (bands at 320 k-points) on 16 vCPUs, summing to 76 s.", "BoltzTraP2, band interpolation and Boltzmann transport (20 atoms, 3 bands, 86 irreducible k-points): 3 s on 4 vCPUs (AMD EPYC).", "Together these used 23 vCPU-minutes."]}}